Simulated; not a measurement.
{"formula": "Ba8ZrTi7O24", "space_group": "I4mm", "property": "second-order optical susceptibility", "method": {"name": "r²SCAN perturbation theory to third order, for the electrons at low frequency with the ions held", "program": "The DFT code, with our own scripts for the figures over directions", "known_error": "In our tests on 17 crystals with gaps over 1.5 eV in r²SCAN, a main entry was typically 15% from the one measured with infrared light and at worst 3 times it, in NaNO₂, and small entries were far rougher."}, "notes": ["The response has local fields but no excitons, and keeps r²SCAN's own gap, which is about 2.3 eV on its k-mesh, though a mesh can miss the band edges.", "d is half of χ⁽²⁾, in Voigt's notation with x, y and z along a, b and c. Symmetry, and Kleinman's at low frequency, gives the entries that aren't listed, and all change sign in the inverted crystal.", "A powder's d is Kurtz and Perry's root mean square over orientations, which ignores phase matching. The largest d is a size, without its sign.", "The remaining notes are on the crystal's structure and ground state.", "The gap in r²SCAN is typically 20 to 30% too narrow, by our tests."], "caution": "Some of these results are doubtful; see the notes after them.", "structure": {"cell": {"a": 8.01, "c": 16.438}, "sites": [["Ba", "8c", 0.2455, 0.2455, 0], ["Ba", "8c", 0.2481, 0.2481, 0.2528], ["Zr", "2a", 0, 0, 0.6266], ["Ti", "2a", 0, 0, 0.1312], ["Ti", "2a", 0, 0, 0.3795], ["Ti", "2a", 0, 0, 0.8773], ["Ti", "4b", 0, 0.5, 0.1321], ["Ti", "4b", 0, 0.5, 0.381], ["O", "2a", 0, 0, 0.2433], ["O", "2a", 0, 0, 0.4918], ["O", "2a", 0, 0, 0.7503], ["O", "2a", 0, 0, 0.9914], ["O", "4b", 0, 0.5, 0.2431], ["O", "4b", 0, 0.5, 0.4911], ["O", "8d", 0.2487, 0, 0.1222], ["O", "8d", 0.2489, 0, 0.3712], ["O", "8d", 0.2512, 0, 0.8719], ["O", "8d", 0.2592, 0, 0.6199]], "relaxed_in": "r²SCAN", "starting_structure": "an ordered model of a disordered alloy, made by putting other elements into a structure from the Materials Project or the Crystallography Open Database and relaxing it with the learned potential PET-OMat"}, "values": {"powder_d_pm_per_V": 10.3, "largest_d_with_pump_and_harmonic_polarised_alike_pm_per_V": 12.3, "light_polarised_for_that_d": "at θ = 47° from z, at any φ", "d_pm_per_V": {"d31": -8.95, "d33": -7.86}, "refractive_indices_for_light_polarised": {"across c": 2.354, "along c": 2.238}, "miller_ratio_pm_per_V": 0.124}, "ground_state": {"method": "r²SCAN", "program": "dft", "energy_above_hull_meV_per_atom": 5, "magnetic_order": "none"}, "notes_on_the_results": {"notes": ["Miller's ratio is the powder's d over the cube of the mean linear susceptibility. The run bounds its own numerical error at 0.03 pm/V in an entry of d.", "A vibration at Γ is imaginary, at 181i cm⁻¹, so in r²SCAN the crystal would distort, unless zero-point motion or heat holds it. The values are for the structure as it stands."]}, "run_times": {"this_property": ["r²SCAN DFPT Raman tensors and χ⁽²⁾ with their ground state (40 atoms, 3×3×3 k-mesh, further k-points of its own for the field's response): 4.2 min on 16 vCPUs (AMD EPYC)."]}}